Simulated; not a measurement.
{"formula": "NH4LiPO3F", "space_group": "P2_1/c", "property": "shifts of the vibrations at Γ with pressure", "method": {"name": "harmonic modes at Γ, from force constants by displacements in r²SCAN+rVV10, in cells with 2% less and more volume, with the shape and atoms relaxed", "program": "The DFT code, with our own scripts for the modes and their slopes", "known_error": "In our tests on 14 insulators without moments, half of 62 measured slopes, all under 10 cm⁻¹ per GPa, were met within 0.4, and nine in ten within 1.1."}, "notes": ["A Grüneisen parameter is −d ln ν/d ln V, and a slope is that times the frequency over the bulk modulus, both at zero pressure and 0 K.", "In our tests, two codes' Grüneisen parameters differed by up to 0.15 for lines above 170 cm⁻¹, and mostly by up to 0.4 for those from 90 to 150, and none under 90 was compared. For a line near 90 cm⁻¹ that pressure softens fast, they were −5.9 and −4.4.", "Polar modes are taken at their transverse frequencies.", "The cell's angles change too, so the axes' changes needn't add up to the volume's.", "The remaining notes are on the crystal's structure and ground state.", "The gap in r²SCAN+rVV10 is typically 20 to 30% too narrow, by our tests."], "caution": "Some of these results are doubtful; see the notes after them.", "structure": {"cell": {"a": 5.47, "b": 4.935, "c": 14.084, "beta": 91.36}, "sites": [["Li", "4e", 0.1835, 0.0601, 0.2459], ["P", "4e", 0.297, 0.5653, 0.1429], ["O", "4e", 0.1269, 0.0714, 0.7106], ["O", "4e", 0.2409, 0.6365, 0.6257], ["O", "4e", 0.4335, 0.012, 0.3397], ["N", "4e", 0.24, 0.5439, 0.4225], ["H", "4e", 0.0602, -0.0053, 0.9029], ["H", "4e", 0.2548, -0.0601, 0.9955], ["H", "4e", 0.3025, 0.7209, 0.3912], ["H", "4e", 0.3407, 0.1172, 0.8991], ["F", "4e", 0.2396, 0.0733, 0.5424]], "relaxed_in": "r²SCAN+rVV10", "starting_structure": "a measured one from the Crystallography Open Database"}, "values": {"highest_mode_slope_cm-1_per_GPa": -2.2, "highest_mode_gruneisen_parameter": -0.03, "least_gruneisen_parameter_of_modes_from_50_cm-1": null, "modes": [{"frequency_cm-1": 54, "symmetry": "Bg", "allowed_in": "Raman", "gruneisen_parameter": 0.9, "slope_cm-1_per_GPa": 1.0, "kinetic_energy_and_motion": "O 45%, P 27%; shifts PO₃F groups"}, {"frequency_cm-1": 62, "symmetry": "Ag", "allowed_in": "Raman", "gruneisen_parameter": 3.1, "slope_cm-1_per_GPa": 4.2, "kinetic_energy_and_motion": "O 49%, P 27%, F 15%; shifts PO₃F groups"}, {"frequency_cm-1": 84, "symmetry": "Ag", "allowed_in": "Raman", "gruneisen_parameter": -0.7, "slope_cm-1_per_GPa": -1.3, "kinetic_energy_and_motion": "O 55%, F 24%; turns PO₃F groups"}, {"frequency_cm-1": 87, "symmetry": "Au", "allowed_in": "infrared", "gruneisen_parameter": 0.0, "slope_cm-1_per_GPa": 0.1, "kinetic_energy_and_motion": "O 51%, P 23%, N 15%; shifts PO₃F groups"}, {"frequency_cm-1": 91, "symmetry": "Bg", "allowed_in": "Raman", "gruneisen_parameter": 1.7, "slope_cm-1_per_GPa": 3.5, "kinetic_energy_and_motion": "O 41%, F 32%, P 20%; shifts PO₃F groups"}, {"frequency_cm-1": 93, "symmetry": "Bu", "allowed_in": "infrared", "gruneisen_parameter": 0.1, "slope_cm-1_per_GPa": 0.3, "kinetic_energy_and_motion": "O 37%, P 23%, F 20%; shifts PO₃F groups"}, {"frequency_cm-1": 103, "symmetry": "Au", "allowed_in": "infrared", "gruneisen_parameter": 1.0, "slope_cm-1_per_GPa": 2.2, "kinetic_energy_and_motion": "F 59%, O 29%; turns PO₃F groups"}, {"frequency_cm-1": 109, "symmetry": "Bg", "allowed_in": "Raman", "gruneisen_parameter": 1.7, "slope_cm-1_per_GPa": 4.0, "kinetic_energy_and_motion": "O 41%, F 30%, P 25%; shifts PO₃F groups"}, {"frequency_cm-1": 109, "symmetry": "Ag", "allowed_in": "Raman", "gruneisen_parameter": 1.0, "slope_cm-1_per_GPa": 2.3, "kinetic_energy_and_motion": "F 43%, O 26%, P 20%; shifts PO₃F groups"}, {"frequency_cm-1": 117, "symmetry": "Au", "allowed_in": "infrared", "gruneisen_parameter": 0.9, "slope_cm-1_per_GPa": 2.4, "kinetic_energy_and_motion": "F 40%, O 35%"}, {"frequency_cm-1": 117, "symmetry": "Bu", "allowed_in": "infrared", "gruneisen_parameter": 1.1, "slope_cm-1_per_GPa": 2.9, "kinetic_energy_and_motion": "O 62%, F 29%; turns PO₃F groups"}, {"frequency_cm-1": 126, "symmetry": "Ag", "allowed_in": "Raman", "gruneisen_parameter": 0.9, "slope_cm-1_per_GPa": 2.4, "kinetic_energy_and_motion": "O 35%, F 29%, N 20%"}, {"frequency_cm-1": 127, "symmetry": "Bg", "allowed_in": "Raman", "gruneisen_parameter": 1.3, "slope_cm-1_per_GPa": 3.6, "kinetic_energy_and_motion": "O 61%, F 17%; turns PO₃F groups"}, {"frequency_cm-1": 131, "symmetry": "Bu", "allowed_in": "infrared", "gruneisen_parameter": 0.9, "slope_cm-1_per_GPa": 2.5, "kinetic_energy_and_motion": "F 46%, O 36%; turns PO₃F groups"}, {"frequency_cm-1": 134, "symmetry": "Bg", "allowed_in": "Raman", "gruneisen_parameter": 1.2, "slope_cm-1_per_GPa": 3.4, "kinetic_energy_and_motion": "O 34%, N 29%, F 24%"}, {"frequency_cm-1": 143, "symmetry": "Au", "allowed_in": "infrared", "gruneisen_parameter": 1.1, "slope_cm-1_per_GPa": 3.5, "kinetic_energy_and_motion": "O 66%; turns PO₃F groups"}, {"frequency_cm-1": 155, "symmetry": "Ag", "allowed_in": "Raman", "gruneisen_parameter": 0.7, "slope_cm-1_per_GPa": 2.3, "kinetic_energy_and_motion": "O 73%; turns PO₃F groups"}, {"frequency_cm-1": 164, "symmetry": "Au", "allowed_in": "infrared", "gruneisen_parameter": 1.5, "slope_cm-1_per_GPa": 5.3, "kinetic_energy_and_motion": "O 54%, N 17%; turns PO₃F groups"}, {"frequency_cm-1": 174, "symmetry": "Ag", "allowed_in": "Raman", "gruneisen_parameter": 2.85, "slope_cm-1_per_GPa": 10.8, "kinetic_energy_and_motion": "N 51%, O 23%, H 16%; shifts NH₄ groups"}, {"frequency_cm-1": 177, "symmetry": "Bu", "allowed_in": "infrared", "gruneisen_parameter": 2.7, "slope_cm-1_per_GPa": 10.4, "kinetic_energy_and_motion": "N 58%, H 19%; shifts NH₄ groups"}, {"frequency_cm-1": 178, "symmetry": "Bg", "allowed_in": "Raman", "gruneisen_parameter": 2.91, "slope_cm-1_per_GPa": 11.4, "kinetic_energy_and_motion": "N 55%, O 18%, H 17%; shifts NH₄ groups"}, {"frequency_cm-1": 194, "symmetry": "Ag", "allowed_in": "Raman", "gruneisen_parameter": 1.17, "slope_cm-1_per_GPa": 5.0, "kinetic_energy_and_motion": "O 40%, F 21%, P 20%"}, {"frequency_cm-1": 194, "symmetry": "Au", "allowed_in": "infrared", "gruneisen_parameter": 2.0, "slope_cm-1_per_GPa": 8.5, "kinetic_energy_and_motion": "N 59%, H 20%; shifts NH₄ groups"}, {"frequency_cm-1": 207, "symmetry": "Bg", "allowed_in": "Raman", "gruneisen_parameter": 1.06, "slope_cm-1_per_GPa": 4.8, "kinetic_energy_and_motion": "N 50%, O 23%; shifts NH₄ groups"}, {"frequency_cm-1": 217, "symmetry": "Bu", "allowed_in": "infrared", "gruneisen_parameter": 1.88, "slope_cm-1_per_GPa": 8.9, "kinetic_energy_and_motion": "N 48%, O 17%; shifts NH₄ groups"}, {"frequency_cm-1": 222, "symmetry": "Ag", "allowed_in": "Raman", "gruneisen_parameter": 2.8, "slope_cm-1_per_GPa": 13.6, "kinetic_energy_and_motion": "N 61%, H 16%, O 16%; shifts NH₄ groups"}, {"frequency_cm-1": 225, "symmetry": "Bu", "allowed_in": "infrared", "gruneisen_parameter": 2.97, "slope_cm-1_per_GPa": 14.6, "kinetic_energy_and_motion": "N 50%, O 27%; shifts NH₄ groups"}, {"frequency_cm-1": 228, "symmetry": "Au", "allowed_in": "infrared", "gruneisen_parameter": 2.8, "slope_cm-1_per_GPa": 13.9, "kinetic_energy_and_motion": "N 50%, O 30%; shifts NH₄ groups"}, {"frequency_cm-1": 238, "symmetry": "Bg", "allowed_in": "Raman", "gruneisen_parameter": 2.0, "slope_cm-1_per_GPa": 10.4, "kinetic_energy_and_motion": "O 47%, N 25%; turns PO₃F groups"}, {"frequency_cm-1": 242, "symmetry": "Bu", "allowed_in": "infrared", "gruneisen_parameter": 1.99, "slope_cm-1_per_GPa": 10.5, "kinetic_energy_and_motion": "O 57%, N 15%; turns PO₃F groups"}, {"frequency_cm-1": 251, "symmetry": "Ag", "allowed_in": "Raman", "gruneisen_parameter": 2.4, "slope_cm-1_per_GPa": 13.2, "kinetic_energy_and_motion": "N 62%, H 18%, O 17%; shifts NH₄ groups"}, {"frequency_cm-1": 252, "symmetry": "Bg", "allowed_in": "Raman", "gruneisen_parameter": 2.53, "slope_cm-1_per_GPa": 13.9, "kinetic_energy_and_motion": "N 57%, O 17%, H 16%; shifts NH₄ groups"}, {"frequency_cm-1": 263, "symmetry": "Au", "allowed_in": "infrared", "gruneisen_parameter": 1.82, "slope_cm-1_per_GPa": 10.5, "kinetic_energy_and_motion": "N 49%; shifts NH₄ groups"}, {"frequency_cm-1": 339, "symmetry": "Ag", "allowed_in": "Raman", "gruneisen_parameter": null, "slope_cm-1_per_GPa": null, "kinetic_energy_and_motion": "H 84%; turns NH₄ groups"}, {"frequency_cm-1": 341, "symmetry": "Au", "allowed_in": "infrared", "gruneisen_parameter": null, "slope_cm-1_per_GPa": null, "kinetic_energy_and_motion": "H 58%; turns NH₄ groups"}, {"frequency_cm-1": 343, "symmetry": "Bg", "allowed_in": "Raman", "gruneisen_parameter": null, "slope_cm-1_per_GPa": null, "kinetic_energy_and_motion": "H 89%; turns NH₄ groups"}, {"frequency_cm-1": 348, "symmetry": "Bu", "allowed_in": "infrared", "gruneisen_parameter": null, "slope_cm-1_per_GPa": null, "kinetic_energy_and_motion": "H 86%; turns NH₄ groups"}, {"frequency_cm-1": 351, "symmetry": "Ag", "allowed_in": "Raman", "gruneisen_parameter": 0.7, "slope_cm-1_per_GPa": 5.4, "kinetic_energy_and_motion": "Li 43%, O 29%, F 19%"}, {"frequency_cm-1": 354, "symmetry": "Au", "allowed_in": "infrared", "gruneisen_parameter": null, "slope_cm-1_per_GPa": null, "kinetic_energy_and_motion": "Li 37%, H 33%, O 21%"}, {"frequency_cm-1": 362, "symmetry": "Bu", "allowed_in": "infrared", "gruneisen_parameter": 0.35, "slope_cm-1_per_GPa": 2.8, "kinetic_energy_and_motion": "O 47%, Li 32%, F 19%; bends PO₃F groups"}, {"frequency_cm-1": 369, "symmetry": "Bg", "allowed_in": "Raman", "gruneisen_parameter": 0.5, "slope_cm-1_per_GPa": 4.0, "kinetic_energy_and_motion": "O 48%, Li 29%, F 20%; bends PO₃F groups"}, {"frequency_cm-1": 370, "symmetry": "Ag", "allowed_in": "Raman", "gruneisen_parameter": 0.34, "slope_cm-1_per_GPa": 2.8, "kinetic_energy_and_motion": "O 59%, F 24%; bends PO₃F groups"}, {"frequency_cm-1": 375, "symmetry": "Au", "allowed_in": "infrared", "gruneisen_parameter": 0.28, "slope_cm-1_per_GPa": 2.3, "kinetic_energy_and_motion": "O 62%, F 25%; bends PO₃F groups"}, {"frequency_cm-1": 376, "symmetry": "Bg", "allowed_in": "Raman", "gruneisen_parameter": 0.41, "slope_cm-1_per_GPa": 3.4, "kinetic_energy_and_motion": "O 61%, F 22%; bends PO₃F groups"}, {"frequency_cm-1": 389, "symmetry": "Bu", "allowed_in": "infrared", "gruneisen_parameter": 0.43, "slope_cm-1_per_GPa": 3.7, "kinetic_energy_and_motion": "O 74%, F 18%; bends PO₃F groups"}, {"frequency_cm-1": 405, "symmetry": "Ag", "allowed_in": "Raman", "gruneisen_parameter": 1.15, "slope_cm-1_per_GPa": 10.2, "kinetic_energy_and_motion": "Li 65%, O 21%"}, {"frequency_cm-1": 406, "symmetry": "Au", "allowed_in": "infrared", "gruneisen_parameter": 1.12, "slope_cm-1_per_GPa": 10.0, "kinetic_energy_and_motion": "Li 63%, O 28%"}, {"frequency_cm-1": 423, "symmetry": "Bg", "allowed_in": "Raman", "gruneisen_parameter": 0.88, "slope_cm-1_per_GPa": 8.1, "kinetic_energy_and_motion": "Li 64%, O 22%"}, {"frequency_cm-1": 428, "symmetry": "Bu", "allowed_in": "infrared", "gruneisen_parameter": 0.89, "slope_cm-1_per_GPa": 8.3, "kinetic_energy_and_motion": "H 55%, Li 38%; turns NH₄ groups"}, {"frequency_cm-1": 430, "symmetry": "Ag", "allowed_in": "Raman", "gruneisen_parameter": 0.68, "slope_cm-1_per_GPa": 6.4, "kinetic_energy_and_motion": "H 74%; turns NH₄ groups"}, {"frequency_cm-1": 432, "symmetry": "Bu", "allowed_in": "infrared", "gruneisen_parameter": 0.82, "slope_cm-1_per_GPa": 7.7, "kinetic_energy_and_motion": "Li 43%, H 30%, O 19%"}, {"frequency_cm-1": 435, "symmetry": "Bg", "allowed_in": "Raman", "gruneisen_parameter": 0.72, "slope_cm-1_per_GPa": 6.8, "kinetic_energy_and_motion": "H 82%; turns NH₄ groups"}, {"frequency_cm-1": 438, "symmetry": "Au", "allowed_in": "infrared", "gruneisen_parameter": 0.85, "slope_cm-1_per_GPa": 8.1, "kinetic_energy_and_motion": "H 82%; turns NH₄ groups"}, {"frequency_cm-1": 445, "symmetry": "Ag", "allowed_in": "Raman", "gruneisen_parameter": 1.0, "slope_cm-1_per_GPa": 9.7, "kinetic_energy_and_motion": "Li 59%, O 26%"}, {"frequency_cm-1": 448, "symmetry": "Au", "allowed_in": "infrared", "gruneisen_parameter": 0.98, "slope_cm-1_per_GPa": 9.6, "kinetic_energy_and_motion": "Li 54%, O 25%, H 16%"}, {"frequency_cm-1": 455, "symmetry": "Bu", "allowed_in": "infrared", "gruneisen_parameter": 1.31, "slope_cm-1_per_GPa": 13.0, "kinetic_energy_and_motion": "Li 63%"}, {"frequency_cm-1": 464, "symmetry": "Bg", "allowed_in": "Raman", "gruneisen_parameter": 1.2, "slope_cm-1_per_GPa": 12.1, "kinetic_energy_and_motion": "Li 63%, O 17%"}, {"frequency_cm-1": 491, "symmetry": "Au", "allowed_in": "infrared", "gruneisen_parameter": 1.42, "slope_cm-1_per_GPa": 15.3, "kinetic_energy_and_motion": "Li 57%, O 36%"}, {"frequency_cm-1": 491, "symmetry": "Ag", "allowed_in": "Raman", "gruneisen_parameter": 1.4, "slope_cm-1_per_GPa": 15.0, "kinetic_energy_and_motion": "Li 55%, O 32%"}, {"frequency_cm-1": 504, "symmetry": "Bg", "allowed_in": "Raman", "gruneisen_parameter": 0.9, "slope_cm-1_per_GPa": 9.9, "kinetic_energy_and_motion": "Li 47%, O 21%"}, {"frequency_cm-1": 511, "symmetry": "Bu", "allowed_in": "infrared", "gruneisen_parameter": 0.92, "slope_cm-1_per_GPa": 10.3, "kinetic_energy_and_motion": "Li 41%, O 33%"}, {"frequency_cm-1": 524, "symmetry": "Ag", "allowed_in": "Raman", "gruneisen_parameter": 0.39, "slope_cm-1_per_GPa": 4.5, "kinetic_energy_and_motion": "H 50%, O 29%"}, {"frequency_cm-1": 532, "symmetry": "Bu", "allowed_in": "infrared", "gruneisen_parameter": 0.59, "slope_cm-1_per_GPa": 6.9, "kinetic_energy_and_motion": "O 53%, Li 31%; bends PO₃F groups"}, {"frequency_cm-1": 534, "symmetry": "Bg", "allowed_in": "Raman", "gruneisen_parameter": 0.51, "slope_cm-1_per_GPa": 6.0, "kinetic_energy_and_motion": "H 60%, O 26%; turns NH₄ groups"}, {"frequency_cm-1": 538, "symmetry": "Au", "allowed_in": "infrared", "gruneisen_parameter": 0.3, "slope_cm-1_per_GPa": 3.5, "kinetic_energy_and_motion": "O 58%, F 25%; bends PO₃F groups"}, {"frequency_cm-1": 541, "symmetry": "Ag", "allowed_in": "Raman", "gruneisen_parameter": 0.32, "slope_cm-1_per_GPa": 3.7, "kinetic_energy_and_motion": "O 51%, F 24%; bends PO₃F groups"}, {"frequency_cm-1": 552, "symmetry": "Bg", "allowed_in": "Raman", "gruneisen_parameter": 0.34, "slope_cm-1_per_GPa": 4.1, "kinetic_energy_and_motion": "O 50%, Li 19%, P 16%; bends PO₃F groups"}, {"frequency_cm-1": 553, "symmetry": "Bu", "allowed_in": "infrared", "gruneisen_parameter": 0.39, "slope_cm-1_per_GPa": 4.8, "kinetic_energy_and_motion": "O 42%, H 30%, P 16%; bends PO₃F groups"}, {"frequency_cm-1": 557, "symmetry": "Au", "allowed_in": "infrared", "gruneisen_parameter": 0.49, "slope_cm-1_per_GPa": 6.0, "kinetic_energy_and_motion": "O 59%, P 19%; bends PO₃F groups"}, {"frequency_cm-1": 567, "symmetry": "Ag", "allowed_in": "Raman", "gruneisen_parameter": 0.48, "slope_cm-1_per_GPa": 6.0, "kinetic_energy_and_motion": "O 45%, H 28%, P 16%; bends PO₃F groups"}, {"frequency_cm-1": 574, "symmetry": "Bu", "allowed_in": "infrared", "gruneisen_parameter": 0.35, "slope_cm-1_per_GPa": 4.3, "kinetic_energy_and_motion": "O 57%, P 19%; bends PO₃F groups"}, {"frequency_cm-1": 574, "symmetry": "Bg", "allowed_in": "Raman", "gruneisen_parameter": 0.41, "slope_cm-1_per_GPa": 5.1, "kinetic_energy_and_motion": "O 54%, P 19%; bends PO₃F groups"}, {"frequency_cm-1": 586, "symmetry": "Au", "allowed_in": "infrared", "gruneisen_parameter": 0.38, "slope_cm-1_per_GPa": 4.9, "kinetic_energy_and_motion": "H 91%; turns NH₄ groups"}, {"frequency_cm-1": 590, "symmetry": "Bg", "allowed_in": "Raman", "gruneisen_parameter": 0.7, "slope_cm-1_per_GPa": 9.0, "kinetic_energy_and_motion": "O 48%, Li 29%; bends PO₃F groups"}, {"frequency_cm-1": 593, "symmetry": "Bu", "allowed_in": "infrared", "gruneisen_parameter": 0.43, "slope_cm-1_per_GPa": 5.6, "kinetic_energy_and_motion": "H 67%, O 17%; turns NH₄ groups"}, {"frequency_cm-1": 594, "symmetry": "Au", "allowed_in": "infrared", "gruneisen_parameter": 0.63, "slope_cm-1_per_GPa": 8.1, "kinetic_energy_and_motion": "O 52%, Li 27%, P 16%; bends PO₃F groups"}, {"frequency_cm-1": 596, "symmetry": "Ag", "allowed_in": "Raman", "gruneisen_parameter": 0.64, "slope_cm-1_per_GPa": 8.3, "kinetic_energy_and_motion": "O 50%, Li 28%, P 15%; bends PO₃F groups"}, {"frequency_cm-1": 765, "symmetry": "Bu", "allowed_in": "infrared", "gruneisen_parameter": 0.33, "slope_cm-1_per_GPa": 5.5, "kinetic_energy_and_motion": "F 55%, P 40%; stretches P–F"}, {"frequency_cm-1": 788, "symmetry": "Ag", "allowed_in": "Raman", "gruneisen_parameter": 0.3, "slope_cm-1_per_GPa": 5.2, "kinetic_energy_and_motion": "F 50%, P 39%; stretches P–F"}, {"frequency_cm-1": 790, "symmetry": "Bg", "allowed_in": "Raman", "gruneisen_parameter": 0.3, "slope_cm-1_per_GPa": 5.2, "kinetic_energy_and_motion": "F 49%, P 39%; stretches P–F"}, {"frequency_cm-1": 797, "symmetry": "Au", "allowed_in": "infrared", "gruneisen_parameter": 0.33, "slope_cm-1_per_GPa": 5.8, "kinetic_energy_and_motion": "F 50%, P 38%; stretches P–F"}, {"frequency_cm-1": 1002, "symmetry": "Bu", "allowed_in": "infrared", "gruneisen_parameter": 0.26, "slope_cm-1_per_GPa": 5.6, "kinetic_energy_and_motion": "O 89%; stretches P–O symmetrically"}, {"frequency_cm-1": 1005, "symmetry": "Au", "allowed_in": "infrared", "gruneisen_parameter": 0.24, "slope_cm-1_per_GPa": 5.2, "kinetic_energy_and_motion": "O 86%; stretches P–O symmetrically"}, {"frequency_cm-1": 1008, "symmetry": "Ag", "allowed_in": "Raman", "gruneisen_parameter": 0.25, "slope_cm-1_per_GPa": 5.4, "kinetic_energy_and_motion": "O 86%; stretches P–O symmetrically"}, {"frequency_cm-1": 1011, "symmetry": "Bg", "allowed_in": "Raman", "gruneisen_parameter": 0.26, "slope_cm-1_per_GPa": 5.9, "kinetic_energy_and_motion": "O 85%; stretches P–O symmetrically"}, {"frequency_cm-1": 1117, "symmetry": "Ag", "allowed_in": "Raman", "gruneisen_parameter": 0.18, "slope_cm-1_per_GPa": 4.4, "kinetic_energy_and_motion": "O 57%, P 43%; stretches P–O antisymmetrically"}, {"frequency_cm-1": 1120, "symmetry": "Bu", "allowed_in": "infrared", "gruneisen_parameter": 0.18, "slope_cm-1_per_GPa": 4.3, "kinetic_energy_and_motion": "O 57%, P 42%; stretches P–O antisymmetrically"}, {"frequency_cm-1": 1121, "symmetry": "Au", "allowed_in": "infrared", "gruneisen_parameter": 0.19, "slope_cm-1_per_GPa": 4.6, "kinetic_energy_and_motion": "O 56%, P 42%; stretches P–O antisymmetrically"}, {"frequency_cm-1": 1129, "symmetry": "Bg", "allowed_in": "Raman", "gruneisen_parameter": 0.18, "slope_cm-1_per_GPa": 4.5, "kinetic_energy_and_motion": "O 57%, P 42%; stretches P–O antisymmetrically"}, {"frequency_cm-1": 1159, "symmetry": "Bu", "allowed_in": "infrared", "gruneisen_parameter": 0.23, "slope_cm-1_per_GPa": 5.9, "kinetic_energy_and_motion": "O 56%, P 44%; stretches P–O antisymmetrically"}, {"frequency_cm-1": 1166, "symmetry": "Au", "allowed_in": "infrared", "gruneisen_parameter": 0.24, "slope_cm-1_per_GPa": 6.2, "kinetic_energy_and_motion": "O 55%, P 44%; stretches P–O antisymmetrically"}, {"frequency_cm-1": 1167, "symmetry": "Ag", "allowed_in": "Raman", "gruneisen_parameter": 0.24, "slope_cm-1_per_GPa": 6.2, "kinetic_energy_and_motion": "O 55%, P 44%; stretches P–O antisymmetrically"}, {"frequency_cm-1": 1176, "symmetry": "Bg", "allowed_in": "Raman", "gruneisen_parameter": 0.24, "slope_cm-1_per_GPa": 6.1, "kinetic_energy_and_motion": "O 55%, P 44%; stretches P–O antisymmetrically"}, {"frequency_cm-1": 1449, "symmetry": "Bg", "allowed_in": "Raman", "gruneisen_parameter": 0.05, "slope_cm-1_per_GPa": 1.7, "kinetic_energy_and_motion": "H 87%; bends NH₄ groups"}, {"frequency_cm-1": 1449, "symmetry": "Ag", "allowed_in": "Raman", "gruneisen_parameter": 0.06, "slope_cm-1_per_GPa": 1.8, "kinetic_energy_and_motion": "H 87%; bends NH₄ groups"}, {"frequency_cm-1": 1467, "symmetry": "Bu", "allowed_in": "infrared", "gruneisen_parameter": 0.04, "slope_cm-1_per_GPa": 1.4, "kinetic_energy_and_motion": "H 88%; bends NH₄ groups"}, {"frequency_cm-1": 1468, "symmetry": "Au", "allowed_in": "infrared", "gruneisen_parameter": 0.02, "slope_cm-1_per_GPa": 0.7, "kinetic_energy_and_motion": "H 88%; bends NH₄ groups"}, {"frequency_cm-1": 1470, "symmetry": "Bu", "allowed_in": "infrared", "gruneisen_parameter": 0.03, "slope_cm-1_per_GPa": 0.9, "kinetic_energy_and_motion": "H 86%; bends NH₄ groups"}, {"frequency_cm-1": 1470, "symmetry": "Au", "allowed_in": "infrared", "gruneisen_parameter": 0.06, "slope_cm-1_per_GPa": 1.8, "kinetic_energy_and_motion": "H 86%; bends NH₄ groups"}, {"frequency_cm-1": 1496, "symmetry": "Ag", "allowed_in": "Raman", "gruneisen_parameter": 0.04, "slope_cm-1_per_GPa": 1.3, "kinetic_energy_and_motion": "H 88%; bends NH₄ groups"}, {"frequency_cm-1": 1496, "symmetry": "Bg", "allowed_in": "Raman", "gruneisen_parameter": 0.04, "slope_cm-1_per_GPa": 1.3, "kinetic_energy_and_motion": "H 88%; bends NH₄ groups"}, {"frequency_cm-1": 1509, "symmetry": "Bu", "allowed_in": "infrared", "gruneisen_parameter": -0.01, "slope_cm-1_per_GPa": -0.3, "kinetic_energy_and_motion": "H 87%; bends NH₄ groups"}, {"frequency_cm-1": 1515, "symmetry": "Au", "allowed_in": "infrared", "gruneisen_parameter": -0.01, "slope_cm-1_per_GPa": -0.4, "kinetic_energy_and_motion": "H 88%; bends NH₄ groups"}, {"frequency_cm-1": 1516, "symmetry": "Ag", "allowed_in": "Raman", "gruneisen_parameter": -0.01, "slope_cm-1_per_GPa": -0.4, "kinetic_energy_and_motion": "H 88%; bends NH₄ groups"}, {"frequency_cm-1": 1522, "symmetry": "Bg", "allowed_in": "Raman", "gruneisen_parameter": -0.01, "slope_cm-1_per_GPa": -0.2, "kinetic_energy_and_motion": "H 88%; bends NH₄ groups"}, {"frequency_cm-1": 1722, "symmetry": "Bu", "allowed_in": "infrared", "gruneisen_parameter": 0.01, "slope_cm-1_per_GPa": 0.2, "kinetic_energy_and_motion": "H 100%; bends NH₄ groups"}, {"frequency_cm-1": 1723, "symmetry": "Au", "allowed_in": "infrared", "gruneisen_parameter": 0.01, "slope_cm-1_per_GPa": 0.3, "kinetic_energy_and_motion": "H 100%; bends NH₄ groups"}, {"frequency_cm-1": 1730, "symmetry": "Au", "allowed_in": "infrared", "gruneisen_parameter": 0.06, "slope_cm-1_per_GPa": 2.4, "kinetic_energy_and_motion": "H 100%; bends NH₄ groups"}, {"frequency_cm-1": 1730, "symmetry": "Bu", "allowed_in": "infrared", "gruneisen_parameter": 0.06, "slope_cm-1_per_GPa": 2.4, "kinetic_energy_and_motion": "H 100%; bends NH₄ groups"}, {"frequency_cm-1": 1730, "symmetry": "Ag", "allowed_in": "Raman", "gruneisen_parameter": 0.03, "slope_cm-1_per_GPa": 1.0, "kinetic_energy_and_motion": "H 100%; bends NH₄ groups"}, {"frequency_cm-1": 1731, "symmetry": "Bg", "allowed_in": "Raman", "gruneisen_parameter": 0.03, "slope_cm-1_per_GPa": 1.1, "kinetic_energy_and_motion": "H 100%; bends NH₄ groups"}, {"frequency_cm-1": 1775, "symmetry": "Bg", "allowed_in": "Raman", "gruneisen_parameter": 0.05, "slope_cm-1_per_GPa": 2.0, "kinetic_energy_and_motion": "H 100%; bends NH₄ groups"}, {"frequency_cm-1": 1775, "symmetry": "Ag", "allowed_in": "Raman", "gruneisen_parameter": 0.05, "slope_cm-1_per_GPa": 2.0, "kinetic_energy_and_motion": "H 100%; bends NH₄ groups"}, {"frequency_cm-1": 3077, "symmetry": "Bu", "allowed_in": "infrared", "gruneisen_parameter": 0.05, "slope_cm-1_per_GPa": 3.0, "kinetic_energy_and_motion": "H 93%; stretches N–H"}, {"frequency_cm-1": 3081, "symmetry": "Au", "allowed_in": "infrared", "gruneisen_parameter": 0.04, "slope_cm-1_per_GPa": 3.0, "kinetic_energy_and_motion": "H 94%; stretches N–H"}, {"frequency_cm-1": 3082, "symmetry": "Ag", "allowed_in": "Raman", "gruneisen_parameter": 0.04, "slope_cm-1_per_GPa": 3.0, "kinetic_energy_and_motion": "H 93%; stretches N–H"}, {"frequency_cm-1": 3082, "symmetry": "Bg", "allowed_in": "Raman", "gruneisen_parameter": 0.04, "slope_cm-1_per_GPa": 3.0, "kinetic_energy_and_motion": "H 93%; stretches N–H"}, {"frequency_cm-1": 3180, "symmetry": "Bu", "allowed_in": "infrared", "gruneisen_parameter": 0.01, "slope_cm-1_per_GPa": 0.9, "kinetic_energy_and_motion": "H 95%; stretches N–H"}, {"frequency_cm-1": 3182, "symmetry": "Au", "allowed_in": "infrared", "gruneisen_parameter": 0.03, "slope_cm-1_per_GPa": 1.9, "kinetic_energy_and_motion": "H 95%; stretches N–H"}, {"frequency_cm-1": 3189, "symmetry": "Ag", "allowed_in": "Raman", "gruneisen_parameter": -0.03, "slope_cm-1_per_GPa": -1.9, "kinetic_energy_and_motion": "H 91%; stretches N–H antisymmetrically"}, {"frequency_cm-1": 3189, "symmetry": "Bg", "allowed_in": "Raman", "gruneisen_parameter": -0.03, "slope_cm-1_per_GPa": -1.9, "kinetic_energy_and_motion": "H 91%; stretches N–H antisymmetrically"}, {"frequency_cm-1": 3211, "symmetry": "Ag", "allowed_in": "Raman", "gruneisen_parameter": -0.03, "slope_cm-1_per_GPa": -2.1, "kinetic_energy_and_motion": "H 96%; stretches N–H"}, {"frequency_cm-1": 3212, "symmetry": "Bg", "allowed_in": "Raman", "gruneisen_parameter": -0.03, "slope_cm-1_per_GPa": -1.9, "kinetic_energy_and_motion": "H 96%; stretches N–H"}, {"frequency_cm-1": 3247, "symmetry": "Bu", "allowed_in": "infrared", "gruneisen_parameter": -0.03, "slope_cm-1_per_GPa": -2.4, "kinetic_energy_and_motion": "H 92%; stretches N–H antisymmetrically"}, {"frequency_cm-1": 3273, "symmetry": "Au", "allowed_in": "infrared", "gruneisen_parameter": -0.02, "slope_cm-1_per_GPa": -1.6, "kinetic_energy_and_motion": "H 92%; stretches N–H antisymmetrically"}, {"frequency_cm-1": 3361, "symmetry": "Bg", "allowed_in": "Raman", "gruneisen_parameter": -0.03, "slope_cm-1_per_GPa": -2.2, "kinetic_energy_and_motion": "H 93%; stretches N–H antisymmetrically"}, {"frequency_cm-1": 3361, "symmetry": "Ag", "allowed_in": "Raman", "gruneisen_parameter": -0.03, "slope_cm-1_per_GPa": -2.2, "kinetic_energy_and_motion": "H 93%; stretches N–H antisymmetrically"}, {"frequency_cm-1": 3362, "symmetry": "Bu", "allowed_in": "infrared", "gruneisen_parameter": -0.04, "slope_cm-1_per_GPa": -2.7, "kinetic_energy_and_motion": "H 93%; stretches N–H antisymmetrically"}, {"frequency_cm-1": 3372, "symmetry": "Au", "allowed_in": "infrared", "gruneisen_parameter": -0.03, "slope_cm-1_per_GPa": -2.2, "kinetic_energy_and_motion": "H 93%; stretches N–H antisymmetrically"}], "bulk_modulus_GPa": 46, "percent_change_of_axes_for_1_percent_of_volume": {"a": 0.16, "b": 0.36, "c": 0.47}}, "ground_state": {"method": "r²SCAN+rVV10", "program": "dft", "energy_above_hull_meV_per_atom": 0, "magnetic_order": "none"}, "notes_on_the_results": {"notes": ["The lines at 339, 341, 343, 348 and 354 cm⁻¹ move too unevenly on the two sides to have a single slope. Squeezing and stretching give Grüneisen parameters of 1.86 and 0.69 at 339 cm⁻¹; 1.28 and 0.62 at 341 cm⁻¹; 2.00 and 0.79 at 343 cm⁻¹; 1.83 and 0.77 at 348 cm⁻¹; 1.05 and 0.55 at 354 cm⁻¹. Any other figure for such a line is the mean of the two sides', and counts as no value.", "In its harmonic spectrum, by frozen waves, a mode at Γ or on the zone's boundary is too soft, beside the calculation's noise, to be sure of its frequency or that it's real."]}, "run_times": {"this_property": ["r²SCAN+rVV10 relaxation in a fixed cell, 9 runs (44 atoms, 100 k-points): from 16 s (1 step) to 29 s (6 steps) on 16 vCPUs (AMD EPYC), summing to 3.6 min.", "r²SCAN+rVV10 finite-difference Γ-point phonons with their ground state, 3 runs (44 atoms, 32 k-points): 5.7 to 8.3 min each on 16 vCPUs, summing to 21 min.", "Together these used 6.5 vCPU-hours."]}}